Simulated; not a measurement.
{"formula": "KB3O5", "space_group": "P2_1/c", "property": "relaxed structure and ground state", "method": {"name": "PBE0", "program": "dft", "in_general": "The crystal is relaxed with density functional theory in a plane-wave PAW code, using PBE0, a hybrid functional with a quarter of exact exchange, with spin. DFT starts from a learned potential's guess (PET-MAD or PET-OMat) where that lies near the starting structure, and from the starting structure too where the guess goes far. A few collinear magnetic orders are tried wherever a moment survives, and the relaxation keeps the starting symmetry unless such an order lowers it. All this is at 0 K, for perfectly ordered crystals, without zero-point energy, spin–orbit coupling, a Hubbard U or long-range dispersion forces. Here r²SCAN relaxes each crystal first and searches its magnetic orders. PBE0 then relaxes it again on a coarser k-mesh, and its energy is corrected to the usual mesh by the change that r²SCAN shows between the two. In HSE06, where we tested it, that leaves an error of about 2 meV per atom in an insulator, and up to 20 in a metal. Where both functionals give a crystal no moments and a gap of over 0.15 eV, and r²SCAN shows that the coarser mesh displaces its structure, that is corrected in the same way."}, "structure": {"cell": {"a": 9.419, "b": 6.668, "c": 21.167, "beta": 94.03}, "sites": [["K", "4e", 0.0707, 0.0242, 0.258], ["K", "4e", 0.2373, 0.6989, 0.537], ["K", "4e", 0.4064, 0.6811, 0.3843], ["B", "4e", 0.0175, 0.2028, 0.1117], ["B", "4e", 0.1061, 0.1404, 0.899], ["B", "4e", 0.1453, 0.0064, 0.4197], ["B", "4e", 0.201, 0.0773, 0.6663], ["B", "4e", 0.2549, 0.2421, 0.5701], ["B", "4e", 0.327, 0.2501, 0.9622], ["B", "4e", 0.3553, 0.6931, 0.2157], ["B", "4e", 0.4189, 0.0041, 0.2797], ["B", "4e", 0.4838, 0.2059, 0.3716], ["O", "4e", 0.0197, 0.0013, 0.8696], ["O", "4e", 0.0645, 0.1591, 0.3904], ["O", "4e", 0.0822, 0.1946, 0.6685], ["O", "4e", 0.1092, 0.6895, 0.9135], ["O", "4e", 0.1202, 0.1872, 0.0628], ["O", "4e", 0.2229, 0.9258, 0.7078], ["O", "4e", 0.2285, 0.0965, 0.9333], ["O", "4e", 0.2648, 0.0485, 0.4567], ["O", "4e", 0.297, 0.1202, 0.6211], ["O", "4e", 0.3261, 0.8602, 0.2576], ["O", "4e", 0.3561, 0.2084, 0.0298], ["O", "4e", 0.3856, 0.0852, 0.3376], ["O", "4e", 0.3963, 0.7331, 0.6544], ["O", "4e", 0.4605, 0.2332, 0.9312], ["O", "4e", 0.4654, 0.5658, 0.2484]], "relaxed_in": "PBE0", "starting_structure": "one from the Crystallography Open Database (Filatov et al., 2004), in which we moved two misplaced O atoms to complete its borate groups", "before_relaxation": {"space_group": "P2_1/c", "cell": {"a": 9.319, "b": 6.648, "c": 21.094, "beta": 94.38}, "sites": [["K", "4e", 0.0681, 0.0364, 0.2601], ["K", "4e", 0.2305, 0.6987, 0.5378], ["K", "4e", 0.4034, 0.6857, 0.3836], ["B", "4e", 0.0176, 0.2026, 0.112], ["B", "4e", 0.106, 0.1423, 0.9003], ["B", "4e", 0.1471, 0.0038, 0.4208], ["B", "4e", 0.2006, 0.0729, 0.6672], ["B", "4e", 0.255, 0.2394, 0.5708], ["B", "4e", 0.3315, 0.2496, 0.9634], ["B", "4e", 0.3526, 0.7031, 0.2159], ["B", "4e", 0.4161, 0.0157, 0.279], ["B", "4e", 0.4854, 0.2147, 0.3722], ["O", "4e", 0.0178, 0.0047, 0.8698], ["O", "4e", 0.0616, 0.157, 0.3927], ["O", "4e", 0.0824, 0.194, 0.6693], ["O", "4e", 0.1127, 0.6931, 0.9129], ["O", "4e", 0.1206, 0.1919, 0.0627], ["O", "4e", 0.2214, 0.916, 0.7075], ["O", "4e", 0.2298, 0.0962, 0.9343], ["O", "4e", 0.2695, 0.0461, 0.4576], ["O", "4e", 0.2992, 0.1155, 0.6224], ["O", "4e", 0.3292, 0.8743, 0.2507], ["O", "4e", 0.36, 0.2093, 0.0316], ["O", "4e", 0.3835, 0.098, 0.3376], ["O", "4e", 0.3934, 0.7232, 0.6542], ["O", "4e", 0.4656, 0.2299, 0.9328], ["O", "4e", 0.4668, 0.5771, 0.2489]]}}, "values": {"volume_Å3_per_atom": 12.28, "density_g_per_cm3": 2.28, "formation_energy_eV_per_atom": -2.517, "band_gap_eV": 7.7, "least_direct_gap_eV": 7.7, "magnetic_order": "none"}, "notes_on_the_results": {"notes": ["Relaxed KB₃O₅: space group P2_1/c, 108 atoms in the primitive cell, 12.28 Å³ per atom, 2.28 g/cm³", "Neighbours: K1 has 7 O (6 at 2.63 to 2.95 and 1 at 3.33 Å) [2 more O at 3.52 to 3.58 Å]. K2 has 10 O (7 at 2.82 to 2.95 and 3 at 3.35 to 3.49 Å) [2 more O at 3.85 to 3.93 Å]. K3 has 10 O at 2.75 to 3.46 Å [1 more O at 3.83 Å]. B1, B6 and B7 have 4 O at 1.46 to 1.48 Å. B2, B3, B4, B5, B8 and B9 have 3 O at 1.34 to 1.40 Å. O1, O2, O12 and O13 have 2 B at 1.35 to 1.47 Å (120 to 131° apart) and 2 K (1 at 2.78 to 2.95 and 1 at 3.33 to 3.49 Å). O3, O7, O11 and O14 have 2 B at 1.35 to 1.48 Å (118 to 126° apart) and 2 K at 2.63 to 2.97 Å. O4, O8 and O9 have 2 B at 1.35 to 1.47 Å (119 to 135° apart) and 2 K at 2.90 to 3.35 Å. O5, O6 and O15 have 2 B at 1.34 to 1.48 Å (122 to 124° apart) and 1 K at 2.87 to 3.07 Å. O10 has 2 B at 1.36 and 1.46 Å (127° apart) and 2 K at 2.64 and 2.99 Å. The shortest K–B distance is 3.10 Å and K–K 3.60 Å.", "DFT ends in this structure both from the starting structure and from a learned potential's guess. Those two relaxations were in r²SCAN, from whose result PBE0 went on.", "Formation energy: −2.517 eV per atom, from bcc K (space group Im-3m), α-rhombohedral B (space group R-3m) and O₂ molecules.", "Magnetism: no moments.", "r²SCAN had relaxed the crystal to 12.06 Å³ per atom.", "Band gap (PBE0): 7.70 eV, direct, at Γ. On this structure r²SCAN's gap is 5.80 eV, and direct."]}, "run_times": {"this_calculation": ["The learned potential PET-MAD, first guess at the structure, which DFT may not use (108 atoms): 45 s on 4 vCPUs (AMD EPYC).", "r²SCAN single point, 5 runs (108 atoms): from 14 s (4 k-points) to 80 s (8 k-points, spin-polarised) on 16 vCPUs, summing to 3.2 min.", "r²SCAN relaxation, 2 runs (108 atoms, 5 steps): 27 s (8 k-points) and 60 s (9 k-points) on 16 vCPUs.", "PBE0 relaxation (108 atoms, 4 k-points, 6 steps): 1.9 min on 32 vCPUs (AMD EPYC).", "r²SCAN single point with band energies, 2 runs (108 atoms, 8 k-points): 17 s (bands at 5 k-points) and 74 s (bands at 54 k-points) on 16 vCPUs (AMD EPYC).", "PBE0 single point (108 atoms, 4 k-points): 32 s on 32 vCPUs (AMD EPYC).", "Together these used 3.0 vCPU-hours."]}}